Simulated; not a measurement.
{"material": "amorphous SiO₂/largely crystalline HfO₂ with an oxide layer of 75% Pr and 25% Sr", "family": "dipole layers between amorphous silica and largely crystalline hafnia", "design": {"dopant": "Sr", "codopant": "Pr", "share": 75}, "added_cations_1e14_per_cm2": {"Pr": 5.44, "Sr": 1.81}, "method": "Learned potentials made this structure. NEP89 quenched the two films, and PET-MAD relaxed them, and then, with every mass set to 25 u, melted the middle of the stack at 5000 K, held it at 3200 K for 4.5 ps, cooled it to 1400 K in 9 ps and then to 100 K, and relaxed it. r²SCAN in our DFT code at 500 eV (PAW, Γ point, dipole correction) then relaxed it for up to 12 steps, towards 0.12 eV/Å. Atoms tagged 0 stayed where the potentials put them, and those tagged 2 moved as one body. The undoped stacks' and crystalline oxides' values were calculated beforehand in our DFT code, with the same PAW files. A threshold shift is the vacuum step of a blank, which is the same stack with a layer of HfO₂, less this stack's. The learned potential is poor for open 4f shells, so it melted La in place of Pr, and only the DFT relaxation tells the two apart. There Pr is trivalent, with its 4f electrons held in the core, so their levels are left out of the gap.", "check_against_measurements": "This method missed its check: for six elements, differences between mean shifts were 0.32 V off, where 0.25 was allowed and predicting no change gives 0.44. That supports a large change's direction, and not its size. The other quantities are unchecked. No measured shift was compared for Pr. Measured with Sr alone, in other stacks: the most negative of five caps of unknown dose (Kirsch et al., Applied Physics Letters, 2008), whose shifts were 0.25 to 0.6 V in size (Sivasubramani et al., VLSI Symposium 2007).", "limits": "There is no silicon channel, gate metal or fixed charge, and the layer was put at the interface by hand. The potentials have no explicit long-range electrostatics. PET-MAD's energies favour large dipoles more than r²SCAN's do, so it probably exaggerates differences between layers. The slab's free faces can set its gap. The melt's height is fixed by an assumed volume for each oxide, which the added thickness mostly repeats.", "note": "This is one small glass. Its step scatters from glass to glass by 0.6 to 1.2 V, depending on the layer, so only the mean of many is a prediction. A state's shares are as our DFT code divides it among the atoms, and another division would give other shares.", "caution": "Some of these results are doubtful; see the notes after them.", "zero_of_the_shifts": "The blank only adds HfO₂ to HfO₂, which should shift nothing, yet its vacuum step lies 0.26 ± 0.05 V from that of the stack with no layer, for an unknown cause. So the zero of these shifts is unsure by about that much, and those from the blank were mostly more negative than the measured ones.", "threshold_shift_of_all_cells_V": {"mean": -0.801, "standard_error": 0.067, "cells": 128, "mean_from_the_stack_with_no_layer": -0.536}, "r2SCAN": {"vacuum_step_hafnia_less_silica_eV": -0.185, "slab_gap_eV": 4.035, "highest_filled_state_shares": {"O": 0.94, "Si": 0.03, "Hf": 0.01, "Pr": 0.01, "Sr": 0.01}, "lowest_empty_state_shares": {"O": 0.53, "Si": 0.05, "Hf": 0.35, "Pr": 0.07, "Sr": 0.01}, "threshold_shift_V": -1.181, "largest_force_left_eV_per_angstrom": 0.104, "dopants": {"Pr": {"effective_coordination_number": 5.39, "oxygen_bond_angstrom": 2.395, "share_of_its_oxygens_on_Si": 0.42, "share_of_its_oxygens_on_Hf": 0.62}, "Sr": {"effective_coordination_number": 4.95, "oxygen_bond_angstrom": 2.474, "share_of_its_oxygens_on_Si": 0.58, "share_of_its_oxygens_on_Hf": 0.33}}, "Si_O_Si_bridges": 43, "oxygens_on_one_Si": 10, "O_O_bonds": 0}, "structure_from_the_learned_potentials": {"cell_angstrom": [10.5, 10.5, 30.0], "elements": "O O O O O Si Si O Si Si Si Si O O O O O O Si O O O Si O Si Si O Si Si O O O O O O Si O O O O Si O O O O Si Si Si O O O Si Si Si O O O O O O O Si O O O Si O O Si Si O O Hf O O O Hf Hf O O O O Hf O O Hf O O Hf O Hf O O O Hf O O O O O Hf Hf O O O O O O O Hf O O O O O O O Hf Hf Hf Hf O O O O O Hf O O Hf Hf O O Hf Hf O O Hf Hf O Hf Hf O O Pr Pr Pr Pr O Pr O O Sr O O O O Pr Sr O O O O", "tags": "0001110111010010110000111011001110100011000101001010110000100111100011111221121121211121112222111222211222222112111211222111222222121121121112211111111111111111111", "positions_angstrom": [[0.65, 7.372, 8.94], [7.923, 1.244, 9.169], [8.606, 9.774, 6.156], [2.529, 5.407, 11.639], [3.378, 0.888, 10.758], [7.732, 6.805, 10.385], [7.054, 9.508, 6.598], [6.538, 7.224, 11.342], [8.168, 2.813, 9.492], [7.469, 3.893, 13.805], [3.577, 5.791, 7.531], [4.761, 0.738, 11.472], [9.646, 9.429, 8.463], [1.666, 3.479, 5.604], [8.918, 7.971, 10.48], [0.365, 2.667, 7.702], [0.208, 4.713, 12.234], [1.38, 6.026, 14.123], [6.63, 6.561, 7.334], [2.725, 1.775, 7.225], [2.504, 6.864, 6.932], [7.392, 6.573, 8.778], [0.864, 9.962, 12.208], [0.986, 1.038, 11.703], [7.476, 1.376, 15.551], [6.426, 0.661, 8.906], [5.868, 0.338, 10.379], [9.357, 4.215, 11.572], [10.016, 9.482, 6.895], [9.395, 3.806, 5.831], [9.494, 3.124, 10.363], [8.512, 5.472, 10.992], [6.877, 3.223, 10.393], [0.58, 0.2, 6.712], [6.223, 4.386, 12.741], [1.262, 1.297, 7.715], [8.175, 3.65, 8.144], [7.003, 2.709, 5.905], [8.58, 3.404, 12.749], [4.538, 4.21, 10.595], [0.353, 3.848, 6.555], [1.536, 0.612, 9.144], [5.041, 6.431, 7.622], [5.194, 2.154, 12.147], [3.737, 4.37, 6.785], [3.682, 9.722, 13.784], [5.783, 1.675, 6.214], [3.136, 2.977, 6.22], [6.95, 0.003, 14.836], [4.432, 2.27, 5.487], [10.1, 9.595, 13.113], [7.929, 3.869, 6.558], [2.968, 4.559, 10.334], [1.93, 1.511, 10.469], [6.676, 9.743, 8.171], [6.801, 7.912, 6.429], [5.627, 1.62, 7.848], [6.175, 0.134, 5.772], [4.992, 5.016, 15.198], [0.434, 5.36, 7.172], [0.163, 8.031, 6.479], [10.241, 8.496, 9.675], [0.711, 9.115, 10.811], [6.854, 2.621, 14.562], [3.737, 0.4, 14.891], [0.928, 6.899, 7.385], [2.892, 5.455, 8.962], [7.207, 5.324, 6.447], [5.715, 3.54, 11.435], [1.668, 4.921, 12.982], [2.124, 3.124, 10.24], [4.804, 10.091, 12.585], [8.361, 5.509, 16.781], [1.459, 0.124, 22.5], [10.204, 8.23, 24.51], [5.08, 6.33, 19.091], [6.695, 7.668, 19.178], [3.207, 1.541, 22.984], [7.925, 5.167, 14.672], [8.277, 1.476, 18.973], [6.708, 0.171, 24.455], [10.101, 3.913, 20.44], [10.205, 6.789, 22.987], [4.861, 1.174, 18.771], [4.84, 3.828, 18.692], [8.54, 5.099, 20.48], [4.955, 7.904, 22.697], [1.748, 1.112, 18.718], [1.739, 10.334, 20.22], [3.235, 3.263, 16.802], [4.956, 9.377, 24.085], [8.467, 5.376, 22.501], [3.206, 0.172, 24.456], [8.453, 7.902, 22.699], [3.124, 2.594, 18.941], [3.242, 1.233, 20.832], [3.356, 9.12, 20.599], [6.702, 8.23, 24.513], [4.956, 2.655, 22.693], [6.707, 5.42, 24.456], [4.956, 4.127, 24.084], [1.363, 4.995, 20.352], [8.36, 6.234, 18.778], [10.209, 5.421, 24.46], [3.206, 5.422, 24.458], [3.207, 8.232, 24.511], [8.467, 0.124, 22.501], [1.458, 5.374, 22.501], [10.208, 0.17, 24.458], [3.231, 7.548, 19.087], [6.998, 4.106, 17.404], [8.456, 2.653, 22.698], [3.193, 6.435, 20.824], [10.206, 10.076, 20.327], [1.773, 8.926, 18.693], [1.455, 7.902, 22.7], [6.795, 6.495, 20.9], [4.94, 10.376, 20.374], [3.204, 6.792, 22.986], [6.704, 6.791, 22.987], [1.456, 9.377, 24.086], [1.541, 3.801, 18.677], [6.841, 3.924, 20.278], [9.932, 4.382, 16.878], [4.961, 0.128, 22.5], [10.208, 2.98, 24.508], [8.456, 9.376, 24.086], [6.704, 2.981, 24.509], [1.459, 2.652, 22.696], [1.458, 4.126, 24.085], [8.197, 10.444, 20.256], [3.208, 2.98, 24.51], [5.008, 8.858, 18.605], [4.977, 4.926, 20.492], [6.705, 1.543, 22.985], [10.176, 6.531, 20.85], [6.596, 9.168, 20.637], [8.46, 4.126, 24.085], [6.53, 2.465, 18.713], [6.575, 1.251, 20.821], [5.14, 5.353, 17.147], [10.208, 1.539, 22.984], [4.957, 5.377, 22.499], [3.187, 3.888, 20.606], [1.617, 5.149, 16.651], [10.201, 7.927, 18.726], [5.85, 6.753, 13.705], [4.157, 2.81, 14.832], [8.992, 1.554, 15.858], [9.889, 7.401, 14.174], [6.393, 1.464, 16.801], [1.476, 6.34, 18.832], [10.233, 2.174, 17.798], [2.367, 3.634, 13.63], [4.34, 8.444, 14.502], [9.783, 7.06, 16.405], [7.753, 7.841, 13.875], [5.322, 9.804, 16.461], [7.671, 9.776, 12.602], [3.48, 6.556, 17.191], [8.134, 9.064, 18.691], [6.529, 6.852, 16.949], [2.246, 9.559, 13.014]]}, "structure_after_r2SCAN": {"cell_angstrom": [10.5, 10.5, 30.0], "elements": "O O O O O Si Si O Si Si Si Si O O O O O O Si O O O Si O Si Si O Si Si O O O O O O Si O O O O Si O O O O Si Si Si O O O Si Si Si O O O O O O O Si O O O Si O O Si Si O O Hf O O O Hf Hf O O O O Hf O O Hf O O Hf O Hf O O O Hf O O O O O Hf Hf O O O O O O O Hf O O O O O O O Hf Hf Hf Hf O O O O O Hf O O Hf Hf O O Hf Hf O O Hf Hf O Hf Hf O O Pr Pr Pr Pr O Pr O O Sr O O O O Pr Sr O O O O", "tags": "0001110111010010110000111011001110100011000101001010110000100111100011111221121121211121112222111222211222222112111211222111222222121121121112211111111111111111111", "positions_angstrom": [[0.65, 7.372, 8.94], [7.923, 1.244, 9.169], [8.606, 9.774, 6.156], [2.514, 5.473, 11.633], [3.483, 1.06, 10.501], [7.708, 6.802, 10.383], [7.054, 9.508, 6.598], [6.513, 7.278, 11.314], [8.133, 2.811, 9.49], [7.342, 3.877, 13.73], [3.577, 5.791, 7.531], [4.733, 0.765, 11.398], [9.646, 9.429, 8.463], [1.666, 3.479, 5.604], [8.91, 7.949, 10.459], [0.365, 2.667, 7.702], [0.206, 4.698, 12.074], [1.15, 6.144, 14.005], [6.63, 6.561, 7.334], [2.725, 1.775, 7.225], [2.504, 6.864, 6.932], [7.392, 6.573, 8.778], [0.815, 10.048, 12.161], [1.141, 1.094, 11.704], [7.278, 1.349, 15.383], [6.426, 0.661, 8.906], [5.909, 0.318, 10.39], [9.306, 4.222, 11.558], [10.016, 9.482, 6.895], [9.395, 3.806, 5.831], [9.437, 3.097, 10.379], [8.43, 5.441, 10.95], [6.8, 3.186, 10.337], [0.58, 0.2, 6.712], [6.173, 4.424, 12.627], [1.262, 1.297, 7.715], [8.175, 3.65, 8.144], [7.003, 2.709, 5.905], [8.557, 3.447, 12.773], [4.475, 4.19, 10.552], [0.353, 3.848, 6.555], [1.536, 0.612, 9.144], [5.041, 6.431, 7.622], [5.149, 2.154, 12.131], [3.737, 4.37, 6.785], [3.584, 9.648, 13.683], [5.783, 1.675, 6.214], [3.136, 2.977, 6.22], [6.865, -0.034, 14.62], [4.432, 2.27, 5.487], [9.984, 9.864, 13.01], [7.929, 3.869, 6.558], [2.918, 4.594, 10.34], [1.97, 1.578, 10.407], [6.676, 9.743, 8.171], [6.801, 7.912, 6.429], [5.627, 1.62, 7.848], [6.175, 0.134, 5.772], [4.742, 4.986, 15.028], [0.434, 5.36, 7.172], [0.163, 8.031, 6.479], [10.227, 8.489, 9.67], [0.662, 9.174, 10.787], [6.662, 2.602, 14.412], [3.663, 0.29, 14.813], [0.928, 6.899, 7.385], [2.892, 5.455, 8.962], [7.207, 5.324, 6.447], [5.649, 3.53, 11.383], [1.563, 5.008, 12.927], [2.045, 3.193, 10.198], [4.597, 10.074, 12.433], [8.142, 5.632, 16.607], [1.095, 0.14, 22.278], [9.84, 8.245, 24.288], [4.779, 6.455, 18.862], [6.35, 7.786, 19.068], [2.842, 1.557, 22.761], [7.644, 5.172, 14.607], [7.93, 1.602, 18.793], [6.344, 0.187, 24.232], [9.726, 3.969, 20.149], [9.84, 6.805, 22.764], [4.537, 1.323, 18.599], [4.472, 3.964, 18.398], [8.164, 5.142, 20.261], [4.591, 7.92, 22.474], [1.384, 1.179, 18.546], [1.387, 10.377, 20.009], [2.799, 3.133, 16.608], [4.592, 9.393, 23.863], [8.103, 5.391, 22.278], [2.842, 0.187, 24.234], [8.089, 7.917, 22.476], [2.796, 2.626, 18.727], [2.892, 1.258, 20.62], [3.013, 9.159, 20.363], [6.338, 8.246, 24.29], [4.591, 2.671, 22.471], [6.343, 5.436, 24.233], [4.592, 4.142, 23.861], [1.016, 5.048, 20.113], [7.966, 6.345, 18.592], [9.845, 5.436, 24.238], [2.842, 5.438, 24.236], [2.843, 8.247, 24.288], [8.103, 0.14, 22.278], [1.094, 5.39, 22.279], [9.844, 0.185, 24.236], [2.871, 7.616, 18.848], [6.724, 4.246, 17.232], [8.092, 2.668, 22.476], [2.851, 6.475, 20.575], [9.842, 10.133, 20.103], [1.41, 8.991, 18.475], [1.091, 7.918, 22.477], [6.434, 6.54, 20.705], [4.586, 10.452, 20.152], [2.84, 6.808, 22.763], [6.339, 6.807, 22.764], [1.092, 9.392, 23.863], [1.216, 3.862, 18.474], [6.462, 3.992, 20.048], [9.658, 4.483, 16.655], [4.597, 0.144, 22.278], [9.844, 2.996, 24.285], [8.092, 9.391, 23.863], [6.34, 2.997, 24.287], [1.095, 2.668, 22.474], [1.094, 4.142, 23.863], [7.844, 10.537, 20.031], [2.844, 2.996, 24.287], [4.697, 8.972, 18.413], [4.6, 5.009, 20.246], [6.341, 1.558, 22.762], [9.818, 6.564, 20.624], [6.262, 9.233, 20.484], [8.095, 4.142, 23.862], [6.192, 2.569, 18.473], [6.22, 1.298, 20.616], [4.901, 5.508, 16.918], [9.843, 1.555, 22.761], [4.593, 5.393, 22.277], [2.856, 3.93, 20.386], [1.403, 5.105, 16.448], [9.843, 7.986, 18.634], [5.906, 6.702, 13.657], [3.967, 2.739, 14.783], [8.783, 1.558, 15.729], [10.013, 7.84, 14.303], [6.141, 1.424, 16.59], [1.146, 6.392, 18.593], [9.913, 2.296, 17.676], [2.241, 3.757, 13.652], [4.316, 8.355, 14.302], [9.523, 7.216, 16.399], [7.899, 7.787, 13.738], [5.326, 9.59, 16.227], [7.587, 9.662, 12.401], [3.178, 6.626, 16.955], [7.748, 9.179, 18.458], [6.204, 7.054, 16.556], [2.09, 9.453, 13.03]]}, "notes_on_the_results": {"known_limit": "Where our DFT code holds a lanthanide's 4f shell in the core, it uses pslibrary's PAW files with an added f projector. That projector was set by agreement with VASP, so a repeat in VASP isn't wholly independent. "}, "run_times": ["melt and quench of 2 cells with the learned potential PET-MAD, 64 runs (163 atoms): 2,326 to 5,967 s each on 4 vCPUs (AMD EPYC, Intel Xeon).", "r²SCAN relaxation in our DFT code, 128 runs (163 atoms): 181 to 1,067 s each on 16 vCPUs (AMD EPYC, Intel Xeon).", "HSE06 single point in our DFT code, 4 runs (163 atoms): 485 to 1,467 s each on 16 vCPUs (AMD EPYC, Intel Xeon)."]}